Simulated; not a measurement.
{"formula": "Li4PbSnO6", "space_group": "C2", "property": "band gap", "method": {"name": "HSE06, without phonons or spin–orbit coupling, but for the values that name the coupling", "program": "dft", "known_error": "In our tests on 31 oxides and halides of Zn, Cd, Ga, In, Ge, Sn or Sb, HSE06's gap was nearly always narrower than the measured one, by 0.55 eV on average."}, "notes": ["The change that spin–orbit coupling makes to the gap is from HSE06 made self-consistent with it.", "Coordinates of k are in the reciprocal axes of the conventional cell."], "values": {"band_gap_eV": 3.67, "gap_type": "indirect", "valence_top_at": "zone-boundary point k = (0, 1, 0)", "conduction_bottom_at": "Γ", "least_direct_gap_eV": 3.84, "least_direct_gap_at": "Γ", "band_gap_with_spin_orbit_eV": 3.67, "least_direct_gap_with_spin_orbit_eV": 3.85}, "structure": {"cell": {"a": 5.389, "b": 9.347, "c": 5.264, "beta": 109.71}, "sites": [["Li", "2a", 0, 0, 0], ["Li", "2a", 0, 0.3123, 0], ["Li", "2a", 0, 0.6694, 0], ["Li", "2b", 0, 0.1578, 0.5], ["Pb", "2b", 0, 0.491, 0.5], ["Sn", "2b", 0, 0.8251, 0.5], ["O", "4c", 0.2381, 0.8269, 0.2625], ["O", "4c", 0.232, 0.6648, 0.7428], ["O", "4c", 0.2419, 0.9811, 0.7391]], "relaxed_in": "r²SCAN", "starting_structure": "a calculated one from the Open Quantum Materials Database"}, "ground_state": {"method": "r²SCAN", "program": "dft", "energy_above_hull_meV_per_atom": 10, "band_gap_eV": 2.73, "band_gap_with_spin_orbit_eV": 2.74, "magnetic_order": "none"}, "run_times": {"this_property": ["HSE06 single point with band energies, 2 runs (12 atoms): 12 s (30 k-points, bands at 2 k-points) and 21 s (80 k-points, bands at 6 k-points) on 16 vCPUs (AMD EPYC).", "HSE06+SOC single point with band energies (12 atoms, 30 k-points, bands at 2 k-points): 51 s on 16 vCPUs (AMD EPYC).", "Together these used 22 vCPU-minutes."]}}